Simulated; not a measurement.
{"formula": "InGeTe3", "space_group": "P-31m", "property": "band gap under pressure", "method": {"name": "r²SCAN+rVV10, from cells of slightly less and more volume with the shape and atoms relaxed, at 0 K", "program": "dft", "known_error": "In our tests of r²SCAN on nine mostly stiff crystals without moments, the gap's dE/d ln V was on average 1.0 eV from the measured one and its dE/dP 7 meV per GPa, though a soft crystal's error per GPa can be many times that."}, "notes": ["Its molecules, chains or layers are only weakly bound to one another, so the modulus, and any slope per GPa, is rough.", "The slopes leave out spin–orbit coupling, which can change them.", "The remaining notes are on the crystal's structure and ground state.", "Without spin–orbit coupling, a narrow gap in r²SCAN+rVV10 of a compound of Sb, Te, Hg or Tl can be too wide as well as too narrow.", "With spin–orbit coupling a gap in r²SCAN+rVV10 is usually too narrow, so it needn't be nearer the real one than the gap without."], "structure": {"cell": {"a": 7.145, "c": 7.215}, "sites": [["In", "2c", "1/3", "2/3", 0], ["Ge", "2e", 0, 0, 0.1667], ["Te", "6k", 0.3468, 0, 0.2639]], "relaxed_in": "r²SCAN+rVV10", "starting_structure": "a calculated one, made by putting other elements into a structure from the Materials Project or the Crystallography Open Database and relaxing it with the learned potential PET-OMat"}, "values": {"gap_slope_with_pressure_meV_per_GPa": -191, "gap_slope_with_log_volume_eV": 4.37, "least_direct_gap_slope_with_log_volume_eV": 2.66, "hydrostatic_bulk_modulus_GPa": 22.9}, "ground_state": {"method": "r²SCAN+rVV10", "program": "dft", "energy_above_hull_meV_per_atom": 0, "band_gap_eV": 0.73, "band_gap_with_spin_orbit_eV": 0.49, "magnetic_order": "none"}, "notes_on_the_results": {"notes": ["With 2% less and more volume (steps of 0.02 in ln V), and the shape and atoms relaxed, the pressure changes by +0.51 and −0.41 GPa, which is a bulk modulus of 22.9 GPa. Each 1% of volume changes a by 0.15% and c by 0.71%.", "The r²SCAN+rVV10 gap changes by −92 meV when squeezed and by +83 meV when stretched, so dE/d ln V is 4.37 eV and dE/dP is −190.8 meV per GPa.", "The least direct gap changes by −55 meV when squeezed and by +51 meV when stretched, so its dE/d ln V is 2.66 eV and its dE/dP is −116.2 meV per GPa."]}, "run_times": {"this_property": ["r²SCAN+rVV10 relaxation in a fixed cell, 5 runs (10 atoms, 150 k-points): from 16 s (1 step) to 41 s (5 steps) on 16 vCPUs, summing to 2.5 min.", "r²SCAN+rVV10 single point with band energies, 3 runs (10 atoms, 81 k-points, bands at 13 k-points): 14 to 16 s each on 4 vCPUs (AMD EPYC), summing to 45 s.", "Together these used 42 vCPU-minutes."]}}